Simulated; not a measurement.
{"formula": "Bi2Ge3Te6", "space_group": "R-3m", "property": "refractive index and optical absorption", "method": {"name": "r²SCAN+rVV10 by independent particles, moved to HSE06's gap, without excitons, local fields, phonons or spin–orbit coupling", "program": "dft", "known_error": "In our test on PbTe, whose gap spin–orbit coupling nearly closes, this method falsely made it a solar cell of 28% efficiency."}, "notes": ["Local fields would lower the index and the absorption most for light polarised perpendicular to its layers. In our tests on four layered semiconductors, that index less the one within the layers was 0.2 to 0.6 too high, so a large birefringence may be half the real one, and a small one many times too small or of the wrong sign. If p, d or f levels of Bi and Te form a band edge, spin–orbit coupling mixes them, which can shrink the spread between polarisations.", "The onsets share the error of HSE06's gap. In our tests on 56 compounds of Tl, Pb or Bi, HSE06 without spin–orbit coupling missed the measured gap by 0.5 eV on average, and was usually too wide.", "Coordinates of k are in the reciprocal axes of the conventional cell.", "The remaining notes are on the crystal's structure and ground state.", "The ground state's two gaps alone don't show whether spin–orbit coupling has inverted the bands.", "Without spin–orbit coupling, the gap in r²SCAN+rVV10 of a compound of Pb, Bi or Po can be far wider than the real one, as it is in PbTe and Bi₂Te₃.", "With spin–orbit coupling a gap in r²SCAN+rVV10 is usually too narrow, unless the bands are inverted, so it needn't be nearer the real one than the gap without."], "caution": "Some of these results are doubtful; see the notes after them.", "values": {"refractive_index_at_long_wavelengths": 6.07, "electronic_permittivity": 36.8, "refractive_index_at_589_nm": 5.59, "refractive_index_at_589_nm_by_polarisation": {"across c": 5.47, "along c": 5.83}, "birefringence_at_long_wavelengths": 0.23, "birefringence_at_589_nm": 0.361, "abbe_number": null, "onset_of_direct_absorption_at_1_per_μm_eV": 0.98, "onset_above_band_gap_eV": 0.04, "onset_of_direct_absorption_at_10_per_μm_eV": 1.32, "direct_absorption_at_589_nm_per_μm": 140, "efficiency_of_an_ideal_solar_cell_0.5_μm_thick_by_direct_absorption_percent": 29.5}, "structure": {"cell": {"a": 4.282, "c": 62.696}, "sites": [["Bi", "6c", 0, 0, 0.4475], ["Ge", "3a", 0, 0, 0], ["Ge", "6c", 0, 0, 0.2795], ["Te", "6c", 0, 0, 0.0803], ["Te", "6c", 0, 0, 0.191], ["Te", "6c", 0, 0, 0.3602]], "relaxed_in": "r²SCAN+rVV10", "starting_structure": "a guess, made by putting other elements into another crystal's structure, and relaxing or resizing it with learned potentials"}, "ground_state": {"method": "r²SCAN+rVV10", "program": "dft", "energy_above_hull_meV_per_atom": 43, "magnetic_order": "none"}, "notes_on_the_results": {"notes": ["Spin–orbit coupling takes much of HSE06's gap, so this spectrum, which lacks it, may be far from the real one.", "Every transition is moved up by 0.27 eV, which makes the least direct gap 0.94 eV, as in HSE06. That is also its band gap.", "The transition across r²SCAN+rVV10's least direct gap, at the zone-boundary point k = (0, 0, 1.5), is allowed: its Kane energy 2|p|²/m is 7.87 eV, as a mean over polarisations (12 across c and 0.00 along c). That is summed over the 2 transitions within about 0.03 eV of the lowest.", "Some polarisation reaches 1 per μm at 0.96 eV, and at 1.19 eV all of them do, a spread of 0.23 eV. By axis, it is first reached at 0.96 eV across c and 1.19 eV along c.", "Up to 8 eV, the mean ε₂, smoothed, has peaks of 88 at 1.8 eV and 6.3 at 7.3 eV.", "Light of 589 nm lies above the direct gap, so the index there is the real part of a complex one, which we haven't tested and which can change fast with the wavelength. The mean index doesn't rise from 656 nm to 486, where it is 7.34 and 3.43, so it has no Abbe number.", "Sunlight (AM1.5G) offers 51.6 mA/cm² above the band gap of 0.94 eV, of which a film 500 nm thick on a mirror, with no reflection at its front, absorbs 49.4. With only the radiative loss of a perfect absorber with that gap, a film's efficiency would be 29.5%.", "Spin–orbit coupling, which is left out, narrows the least direct gap by 0.78 eV, and may move the onsets by as much. A solar cell's efficiency could be far from this one.", "Spin–orbit coupling may invert these bands, which would make this spectrum's edge false."]}, "run_times": {"this_property": ["HSE06 single point with band energies (11 atoms, 49 k-points, bands at 9 k-points): 56 s on 16 vCPUs (AMD EPYC).", "r²SCAN+rVV10 single point with independent-particle optics, 2 runs (11 atoms, 121 k-points): 36 s (1 k-point for the optics, 18 empty bands) and 6.4 min (59 empty bands) on 4 vCPUs (AMD EPYC).", "Together these used 43 vCPU-minutes."]}}